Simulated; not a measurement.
{"formula": "EuPtGe3", "space_group": "I4mm", "property": "Mössbauer parameters", "of": {"nucleus": "151Eu"}, "method": {"name": "r²SCAN", "program": "dft", "known_error": "In our tests its isomer shifts missed 26 measured ones by 1.3 mm/s on average, of a range of 14."}, "notes": ["The parameters are for atoms at rest. Velocities are for the γ ray of 21.54 keV. The coupling is eQVzz, for the ground level's tabulated quadrupole moment Q of +903 mb (Stone, IAEA, INDC(NDS)-0833, 2021).", "The isomer shift is against EuF₃, from the density at the nucleus by a straight line that is fitted to the measured shifts of 26 sites. It spreads the shifts of Eu(II) about half as widely again as they are measured. For Eu(III) it has held only in oxides and a fluoride. Beside Cl and Br, r²SCAN left that ion partly divalent, and its shift 4 mm/s too low. We haven't compared this nucleus's calculated couplings with measured ones.", "Spin–orbit coupling is left out, which can move the gradients at and beside Eu and Pt. In our tests it moved some heavy elements' by next to nothing, and Bi's in Bi₂Se₃ by over half.", "The gradients are those of the magnetic state, whose order, uneven filling of the orbitals or slight distortion can give a site a gradient or an asymmetry that the structure's symmetry forbids.", "In a metal, Eu that is really trivalent or of intermediate valence can come out too nearly divalent, with a shift that is several mm/s too low.", "The remaining notes are on the crystal's structure and ground state.", "r²SCAN puts Eu's filled 4f levels too high, which narrows the gap of a compound of divalent Eu or closes it, and its volume can be 5% too small.", "r²SCAN can choose the wrong magnetic order in a metal."], "values": {"sites": {"Eu": {"isomer_shift_mm_per_s": -11.0, "quadrupole_coupling_mm_per_s": 2.31, "Vzz_1e21_V_per_m2": 1.84, "asymmetry": 0, "Vzz_axis": "along c (towards a neighbouring Pt)"}}}, "structure": {"cell": {"a": 4.479, "c": 10.023}, "sites": [["Eu", "2a", 0, 0, 0], ["Pt", "2a", 0, 0, 0.3499], ["Ge", "2a", 0, 0, 0.594], ["Ge", "4b", 0, 0.5, 0.2408]], "relaxed_in": "r²SCAN", "starting_structure": "a measured one from the Crystallography Open Database"}, "ground_state": {"method": "r²SCAN", "program": "dft", "energy_above_hull_meV_per_atom": 0, "magnetic_order": "antiferromagnetic"}, "notes_on_the_results": {"notes": ["No hyperfine field is given, since in our tests at Eu and Gd its contact part was 3 to 8 times the whole measured field."]}, "run_times": {"this_property": ["r²SCAN single point with electric field gradients, 2 runs (10 atoms, spin-polarised): 80 s (968 k-points) and 2.0 min (1,960 k-points) on 16 vCPUs (AMD EPYC)."]}}